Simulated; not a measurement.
{"formula": "Cs2Au2ZrTe4", "space_group": "C222", "property": "refractive index and optical absorption", "method": {"name": "r²SCAN+rVV10 by independent particles, moved to HSE06's gap, without excitons, local fields, phonons or spin–orbit coupling", "program": "dft", "known_error": "In our tests on 54 crystals with direct gaps over 1.2 eV, it missed the refractive index measured below the gap by 3% on average, while Abbe numbers were about a quarter too high, and absorption near the edge was often only half the measured."}, "notes": ["The onsets share the error of HSE06's gap. In our tests on 150 semiconductors to which it gave 1 to 4 eV, HSE06 missed the measured gap by 0.3 eV on average, and was up to about 1 eV too narrow in ionic ones.", "The remaining notes are on the crystal's structure and ground state.", "The gap in r²SCAN+rVV10 is typically 20 to 30% too narrow, by our tests."], "caution": "Some of these results are doubtful; see the notes after them.", "values": {"refractive_index_at_long_wavelengths": 2.69, "electronic_permittivity": 7.26, "refractive_index_at_589_nm": 3.19, "refractive_index_at_589_nm_by_polarisation": {"along a": 3.24, "along b": 3.14, "along c": 3.2}, "birefringence_at_long_wavelengths": 0.101, "birefringence_at_589_nm": 0.106, "abbe_number": null, "onset_of_direct_absorption_at_1_per_μm_eV": 2.22, "onset_above_band_gap_eV": 0.38, "onset_of_direct_absorption_at_10_per_μm_eV": 2.42, "direct_absorption_at_589_nm_per_μm": 0, "efficiency_of_an_ideal_solar_cell_0.5_μm_thick_by_direct_absorption_percent": 14.6}, "structure": {"cell": {"a": 6.422, "b": 15.249, "c": 6.422}, "sites": [["Cs", "4k", 0.25, 0.25, 0.2559], ["Au", "2a", 0, 0, 0], ["Au", "2c", 0.5, 0, 0.5], ["Zr", "2b", 0, 0.5, 0], ["Te", "8l", 0.2488, 0.3949, 0.752]], "relaxed_in": "r²SCAN+rVV10", "starting_structure": "a guess, made by putting other elements into another crystal's structure, and relaxing or resizing it with learned potentials"}, "ground_state": {"method": "r²SCAN+rVV10", "program": "dft", "energy_above_hull_meV_per_atom": 0, "magnetic_order": "none"}, "notes_on_the_results": {"notes": ["Every transition is moved up by 0.49 eV, which makes the least direct gap 2.19 eV, as in HSE06. The band gap in HSE06 is 1.84 eV, and without phonons nothing is absorbed between the two.", "The transition across r²SCAN+rVV10's least direct gap, at Γ, is allowed: its Kane energy 2|p|²/m is 1.75 eV, as a mean over polarisations (0.00 along a, 5.2 along b and 0.00 along c).", "The polarisations' onsets lie close together: their spread, from where one reaches 1 per μm to where all do, is 0.07 eV.", "Up to 9 eV, the mean ε₂, smoothed by 0.1 eV, has peaks of 10 at 3.2 eV, 7.8 at 4.4 eV, 6.8 at 5.3 eV and 6.8 at 7.2 eV.", "The mean index rises by 0.4733 from 656 to 486 nm, for an Abbe number of 4.6, which doesn't count, since the crystal absorbs at or near those wavelengths.", "Sunlight (AM1.5G) offers 18.5 mA/cm² above the band gap of 1.84 eV, of which a film 500 nm thick on a mirror, with no reflection at its front, absorbs 10.4 by direct transitions. With only the radiative loss of a perfect absorber with that gap, a film's efficiency would be 14.6%. With so indirect a gap a real film also absorbs with a phonon's help, as silicon does, and could be far more efficient.", "Spin–orbit coupling, which is left out, narrows the least direct gap by 0.06 eV, and may move the onsets by as much."]}, "run_times": {"this_property": ["HSE06 single point with band energies (9 atoms, 75 k-points, bands at 5 k-points): 44 s on 16 vCPUs (Intel Xeon).", "r²SCAN+rVV10 single point with independent-particle optics (9 atoms, 75 k-points, 125 bands, k·p interpolation between the k-points): 83 s on 4 vCPUs (Intel Xeon).", "r²SCAN+rVV10 single point with independent-particle optics (9 atoms, 75 k-points, 1 k-point for the optics, 24 empty bands): 54 s on 4 vCPUs (Intel Xeon).", "Together these used 21 vCPU-minutes."]}}